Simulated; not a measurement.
{"formula": "HgBeSe2", "space_group": "I-42d", "property": "surface energy and band edges", "of": {"face": "(1 1 0)", "termination": "Se, with HgBe at 0.25 Å beneath it as cut"}, "method": {"name": "r²SCAN on a slab, with HSE06 for the band edges that are marked so", "program": "dft", "known_error": "In our tests on ten faces, ionisation energies were on average 0.4 eV off in HSE06 and 0.8 in r²SCAN, and up to 1.1 and 1.7 too low (MgO), and seven faces' affinities 0.3 and 0.4 eV off on average, and up to 0.9 and 1.2; the surface energy is untested."}, "notes": ["The cut breaks 4.5 Be–Se (2.25 Å) and 4.5 Hg–Se (2.67 Å) bonds per nm², for the two new faces together.", "The slab is bare and stoichiometric. A learned potential (PET-OMat) chose its cut and starting positions, from which r²SCAN relaxed it, with its middle held. A reconstruction may have been missed.", "The values leave out spin–orbit coupling.", "The remaining notes are on the crystal's structure and ground state.", "The gap in r²SCAN is typically 20 to 30% too narrow, by our tests."], "values": {"surface_energy_J_per_m2": 0.33, "ionisation_energy_eV": 5.77, "electron_affinity_eV": 4.4, "ionisation_energy_hse06_eV": 6.05, "electron_affinity_hse06_eV": 4.19, "gap_at_face_eV": 1.37, "tensile_surface_stress_averaged_over_directions_N_per_m": 0.4, "outer_atoms_move_out_from_slab_middle_A": {"Se": 0.14}}, "structure": {"cell": {"a": 5.743, "c": 10.849}, "sites": [["Hg", "4a", 0, 0, 0], ["Be", "4b", 0, 0, 0.5], ["Se", "8d", 0.3128, 0.25, 0.125]], "relaxed_in": "r²SCAN", "starting_structure": "a calculated one from the Alexandria database", "slab": {"atoms": 40, "thickness_A": 20.3, "surface_cell": {"a": 6.78, "b": 6.78, "gamma": 106.4}}}, "ground_state": {"method": "r²SCAN", "program": "dft", "energy_above_hull_meV_per_atom": 30, "magnetic_order": "none"}, "run_times": {"this_property": ["The learned potential PET-OMat, first guess at the structure, which DFT may not use (8 atoms): 8 s on 4 vCPUs (AMD EPYC).", "The learned potential PET-OMat, screening and relaxations of candidate slabs, 3 runs (at most 128 atoms): from 39 s (1 face) to 7.2 min (13 faces) on 16 vCPUs (AMD EPYC), summing to 9.3 min.", "r²SCAN relaxation in a fixed cell, 10 runs (cell with vacuum): from 18 s (24 atoms, 9 k-points, 4 steps) to 90 s (64 atoms, 6 k-points, 7 steps) on 16 vCPUs (AMD EPYC), summing to 8.9 min.", "r²SCAN single point, 16 runs: from 16 s (48 atoms, 4 k-points, cell with vacuum) to 3.5 min (64 atoms, 48 k-points, cell with vacuum) on 16 vCPUs (AMD EPYC), summing to 16 min.", "r²SCAN single point, 8 runs: from 8 s (8 atoms, 54 k-points) to 42 s (48 atoms, 3 k-points, cell with vacuum) on 4 vCPUs (AMD EPYC), summing to 3.5 min.", "r²SCAN single point with band energies, 5 runs (cell with vacuum): from 44 s (40 atoms, 9 k-points, bands at 20 k-points) to 2.9 min (72 atoms, 8 k-points, bands at 18 k-points) on 16 vCPUs (AMD EPYC), summing to 9.0 min.", "r²SCAN single point with band energies (8 atoms, 75 k-points, bands at 1 k-point): 8 s on 4 vCPUs (AMD EPYC).", "HSE06 single point with band energies (8 atoms, 75 k-points, bands at 1 k-point): 27 s on 16 vCPUs (AMD EPYC).", "HSE06 single point, 5 runs (cell with vacuum): from 26 s (24 atoms, 4 k-points) to 2.2 min (48 atoms, 4 k-points) on 16 vCPUs (AMD EPYC), summing to 8.0 min.", "Together these used 14 vCPU-hours.", "These runs were for 5 cuts of its faces together."]}}